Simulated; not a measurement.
{"film": "MoSi2", "face": "tetragonal MoSi₂(112)", "precursor": "Mo(CO)6", "co_reactants": ["SiH3N(CH3)2"], "about": "A calculated cycle of thermal atomic layer deposition (ALD), in growth on one face of the film itself, so it says nothing of nucleation on another material. Its values are calculated, and use a measurement only where they say so. The precursor and the process may never have been tried, and volatility wasn't calculated. * marks an adsorbed species, (g) a gas and (s) a solid. Formulas show which atoms are joined, and no multiple bonds.", "caveat": "In rev-vdW-DF2's tests of this slab with Cl, CO and an adatom, a finer k-mesh than the energies' moved an energy of adsorption by up to 0.02 eV (1.8%), a wider cell (where the site was the same) by 0.03 eV (2.3%), and more held layers by 0.09 eV (7.4%), where the percentages are of those energies' mean size. Its outer atoms shift off their symmetric places, in patterns that lie within 0.02 eV a cell of one another. The film is taken to be this form of the crystal, though it may grow in another, or be amorphous.", "series": ["Thermal ALD on tetragonal MoSi₂(112) with SiH3N(CH3)2, in which the metal's precursor changes", "Thermal ALD on tetragonal MoSi₂(112) from Mo(CO)6, in which the co-reactant changes", "Thermal ALD from Mo(CO)6 and SiH3N(CH3)2, in which the film or its face changes"], "conditions": "Mo(CO)6 at 10 Pa for 2 s, then SiH3N(CH3)2 at 100 Pa for 10 s, each followed by 5 s in vacuum.", "method": {"slab": "The slab was cut from the crystal at rev-vdW-DF2's lattice (a = 3.215, c = 7.867 Å), and is 8.3 Å thick, with its lowest 57% of atoms held and Si outermost. In rev-vdW-DF2 it had the lowest surface energy of 19 endings of 9 low-index faces that aren't polar, each in its smallest cell, at chemical potentials midway between those of the film's equilibria with its two neighbouring solids.", "dft": "Plane-wave PAW DFT in our DFT code. Each adsorbed fragment and each step was calculated alone on a slab about 11 to 14 Å wide. Learned potentials proposed poses and paths, and rev-vdW-DF2 gave the structures and the adsorbates' harmonic vibrations. r²SCAN+rVV10, optB88-vdW and RPBE are single points on those. optB88-vdW is close kin to rev-vdW-DF2, so their agreement shows little. RPBE has no dispersion, and can leave a molecule unbound on those structures, which acts as a false barrier to its landing, so its kinetics means little for bulky precursors.", "network": "The steps were listed by rule: the loss of each ligand, the scissions of small fragments, chosen transfers of H and of ligands, and the ways to volatile products. A step outside that list may be faster. A metal complex or silane that any of our cycles doses is taken only in the pose in which it lands, even where a step makes it on the face. Some have a form that is lower by 0.2 to about 2 eV, so such a step can be far too slow. A larger ligand breaks down only by the one or two routes that a rough search with the learned potential PET-MAD found easiest, and takes H in one order. That choice matters: for one Ru precursor, adding other cycles' carbon fragments cut the growth 7 to 600 times, and the precursor's own deposition thousands of times.", "rates": "Harmonic transition-state theory, on the adsorbates' own modes less a saddle's lowest, with those under 50 cm⁻¹ raised to that, and ideal gases with their full entropy. There's no tunnelling, and equivalent paths count once. Diffusion and a molecule's landing in its adsorbed state are assumed to have no barrier. An atom joins or leaves a solid, with no barrier, as a bare adatom. On a flat face a lone one usually lies well above the solid, so the last ligand may leave more easily at a real step or island. A metal atom can also do so with one of the face's O, as at a kink, and in a further run with one halogen. Either can give etching, which may or may not be real. Where DFT's layers of a compound film's own elements, or of Al or Zn, gather into islands, atoms also pass straight between those and the solids, which can speed etching as well as growth, though a step's values are a lone adatom's. Other atoms first have to leave theirs.", "simulation": "Our own mean-field rate equations, with 15 sites a nm² and nothing fitted to measurements, ran from the clean face for up to 100 cycles. Residues can go on building up for thousands, so even a growth that isn't marked as still changing may later fall, or stop. By-products never return, one with a metal, Si or B but no C or H leaves no faster than its vapour pressure in that functional allows (where it isn't also a reactant, and the calculated solids and 100 Pa of O2 can make it up; RPBE's is often many powers of ten above the others', and can give false etching), and the face keeps its structure. In a cycle, residues stay on top and block the face, and a solid that their chemical potentials favour is only noted. The precursor was also run by itself, on the steps that all its cycles on this face share, and once more with its metal's carbides, nitrides, oxides and phosphides free to grow and one atomic layer of the film within reach. Any carbon of its own can also become graphite, with no barrier, in a third such run, and in no other. In those three its own O, and its N except on a nitride, are crowded as its other fragments are. No other solid has a surface of its own, so the model can miss the growth of an oxide that ends a real window. The cycles ended sooner only where they repeated exactly, or were very slow to integrate. Any others are marked as still changing if their deposit varied by over 5% plus 0.005 atoms a nm² in the last 30, unless they swing. A swing's mean can depend on the time steps. The metal and each calculated compound of the film's two elements can grow, with no barrier to nucleation or to mixing, though a bare metal atom reaches a compound only through its pure solid, and one atomic layer of the earlier film can react in each cycle, or in the whole of a reactant's run by itself. Many windows rest on that depth. Si or B that nothing takes up stays adsorbed, so its dose limits itself by assumption. Bare foreign adatoms that are under 1e-20 a site name no solid, unless the face also holds islands of them, or bare carbon chains.", "crowding": "A fragment's binding weakens as in DFT's layers of it, or of one with the same two or more atoms other than H, and steeply beyond the densest, which a small cell can make too sharp for a large ligand. Any other, and NH3, is raised by the layer's spreading pressure times its van der Waals footprint, and if it's volatile by at most its binding. Any attraction in DFT's layers is left out, unless single atoms gather into islands. A gas with a calculated vapour pressure counts as volatile above 1e-4 Pa, a sharp switch that can itself start or stop the growth. Only this cycle's own layers lend their curves, so another cycle on this face may crowd the same fragment differently. A molecule that may lie on top of the layer takes almost no room, so one that evaporates slowly can pile up past a layer. A metal complex's saddle is raised as its reactants are, and any other by the mean of its two sides. There are no hydrogen bonds between unlike species, so NH3 and H2O are hindered too much. In 5678 of our rev-vdW-DF2 calculations of a fragment or a saddle in a layer of another, made after this rule was chosen, the mean rise was 0.52 eV, and 0.80 eV by this rule, whose mean error was 0.50 eV (77% of the rises' mean size). 40% of those layers were of O, CO, Cl or F, and 75% on pure metals. A full layer can jam, since a step's products need their whole size in it, which can give a false lack of growth. Growth can be very sensitive to those sizes: making one residue 7% smaller cut one cycle's a hundredfold, and giving fragments that differ only in H their own sizes, in place of one, moved some onsets by over 200 K, in several functionals alike. The model also assumes that H crowds only H, that bare metal atoms crowd only each other, that a co-reactant's own O, N, halogen, Si, B, Al or Zn species crowd only each other (but for O beside a halide or oxide precursor), and that all the rest crowd each other. In DFT's layers those groups do crowd each other. The assumption stands in for a real layer's defects and for reactions on top of it, so the groups' amounts can add up to more than a real face holds. One further run has a single group. Where a layer was calculated in two cells, and its lone fragment binds more strongly in the wider one than in the narrower, that gain is left out, as is any smaller repulsion."}, "checks_against_measurements": ["This model missed our pass mark against published processes (70% of each outcome right, and temperatures within 50 K, better than guessing their median and 75% in order). So did an earlier version, whose cases guided its changes. It ran at its own doses, on flat faces, and is fitted to no case, but wasn't built blind to any. Growth counted, self-limited or not, at any temperature that the paper tried, unless one foreign solid stayed favoured. The figures are rev-vdW-DF2's. Its new cases are too few for a pass. Of 6 processes that grew the metal, it grew it in 3, but all of those are just old cases with one more dose. In 6 that grew an oxide or a nitride, it grew no metal, but nothing else either. For 7 precursors, its temperatures of decomposition were a mean 219 K from the published ones (42% of the absolute temperature; +162 K with its sign), or 120 K (23%; +40 K) if their carbon can become graphite, against 85 K for guessing their median. Many of the published ones are only upper bounds, and one is disputed. On the old cases, which are no test of the changes, it grew the metal in 19 of the 24 that did (RPBE in 4, and rev-vdW-DF2 in 2 if every adsorbate crowds every other), and wrongly in 3 of the 11 that didn't. It was off by 78 K (16%; +58 K) in 18 lowest reported temperatures of growth, against 47 K for guessing, and by 267 K (50%; +255 K) in 8 of decomposition, or 126 K (24%; +37 K) with graphite, against 86 K. Temperatures outside 50 to 650 °C count as those ends, and without graphite 9 of the 15 precursors didn't decompose below 650 °C. Most of the processes that grew the metal burn the ligands of Ru, Rh or Ir, and none confirms the model's growth from a chloride, or of a silicide or an aluminide.", "Against the tabulated enthalpies of 26 whole reactions of 12 precursors (halides, carbonyls and RuO₄), for each molecule of precursor, the mean absolute error was 1.57 eV (47% of the mean size) in rev-vdW-DF2, 1.59 (47%) in r²SCAN+rVV10, 1.94 (57%) in optB88-vdW and 1.76 (52%) in RPBE. Every one was too far uphill in every method, so the methods' spread doesn't show this error. VASP repeated three of them in all but RPBE, and was a further 0.05 to 0.36 eV uphill (2% to 13% of the error). In rev-vdW-DF2, 93 differences between them of over 0.3 eV (5.1 on average) were 15% off, and 95% had the right sign. So rev-vdW-DF2 missed our pass mark (0.5 eV and 15%). For 3 that burn two precursors' ligands, the mean absolute error was 5.53 eV (8.9% of the mean size) in rev-vdW-DF2, 4.46 (7.1%) in r²SCAN+rVV10, 5.67 (9.1%) in optB88-vdW and 4.88 (7.8%) in RPBE. So rev-vdW-DF2 missed our pass mark (the same).", "Against 15 barriers of small molecules on Ru, Rh, Ir and NiAl, derived from measurements (three are those of functionals that match molecular beams, one of them RPBE), the mean absolute error was 0.41 eV (46% of the mean size) in rev-vdW-DF2, 0.50 (55%) in r²SCAN+rVV10, 0.35 (39%) in optB88-vdW and 0.16 (18%) in RPBE. On average rev-vdW-DF2 put the 7 from the gas 0.56 eV (77%) too low, the 5 splittings on the surface 0.29 eV (31%) too low and the 3 recombinations 0.28 eV (22%) too high. In rev-vdW-DF2, 29 differences between them of over 0.2 eV (0.87 on average) were 58% off, and 86% had the right sign. So rev-vdW-DF2 missed our pass mark (0.2 eV and 25%, with differences under 50% off and 85% right in sign). RPBE met it. Trends between faces are barely tested. No measured case had a halogen, a precursor or a large ligand, or was on Mo or a silicide.", "Against 9 binding energies of H, O and small molecules on Ru, Rh and Ir, derived from measurements, the mean absolute error was 0.33 eV (29% of the mean size) in rev-vdW-DF2, 0.49 (43%) in r²SCAN+rVV10, 0.33 (29%) in optB88-vdW and 0.29 (25%) in RPBE. In rev-vdW-DF2, all of them were too strong. RPBE's error is mostly that of NH₃ and two alkanes, which it binds too weakly or not at all. In rev-vdW-DF2, 7 differences between them of over 0.2 eV (0.61 on average) were 25% off, and 100% had the right sign. So rev-vdW-DF2 missed our pass mark (0.2 eV and 25%, with differences under 50% off and 85% right in sign). Trends between faces are barely tested. No measured case had a halogen, a precursor or a large ligand, or was on Mo or a compound."], "this_network": {"fragments": 71, "steps": {"with a saddle": 112, "with no saddle on their lowest proposed path": 2}, "layers": 20}, "how_steps_are_given": "Each functional's list is the reaction energy and the barrier (electronic, in eV), and log10 of the rate constant per second at 200, 300 and 400 °C. All are for the bare face, and count from reactants that lie apart, so crowding changes them. A rate is the constant times each reactant's coverage, and a landing's is for one site at its dose's pressure. The bonds and the prefactor are rev-vdW-DF2's, and the prefactor goes with the electronic barrier at 300 °C. The lists of fastest steps rank only scissions, chosen transfers and desorption, and not additions or most other reverse steps, which may be faster.", "cycle": {"simulation": "rev-vdW-DF2's at 400 °C", "outcome": "no growth of MoSi2, with solid SiC favoured", "route": "A closed route for one unit of film, which doesn't run at any useful rate. It's pieced together from the commonest steps in any of that simulation's cycles, with a preference for taking up a co-reactant and for ordinary by-products.", "net": {"reaction": "Mo(CO)6(g) + 2 SiH3N(CH3)2(g) → MoSi2(s) + 2 HN(CH3)2(g) + 6 CO(g) + 2 H2(g)", "electronic energy, and free energy at 200, 300 and 400 °C with each gas at 1 bar, in eV": {"rev-vdW-DF2": [3.81, -0.85, -1.76, -2.67], "r²SCAN+rVV10": [3.94, -0.72, -1.63, -2.54], "optB88-vdW": [4.29, -0.37, -1.28, -2.18], "RPBE": [3.27, -1.39, -2.3, -3.2]}, "agreement": "The functionals agree on the sign at 300 °C, where they differ by up to 1.02 eV, or 59% of its mean size.", "by_other_methods": {"about": "Enthalpy at 298 K, partly from measurement. The gases and the solid's free atoms are in each method, in Gaussians, with rev-vdW-DF2's vibrations. The atoms condense by their elements' measured enthalpies of sublimation (CRC Handbook, 2000), and a compound forms from its elements in rev-vdW-DF2. It has no spin–orbit coupling, whose lowering of a heavy atom would put deposition further downhill. No rate or simulation uses it. Against the tabulated enthalpies of 12 reductions of gaseous halides and oxides by H₂, the mean absolute error was 0.46 eV (20% of the mean size) in ωB97M-V, 0.55 (23%) in ωB97M(2) and 0.35 (15%) in CCSD(T). So ωB97M-V missed our pass mark (0.5 eV and 15%). On the 26 reactions by which the slabs' methods were checked, the mean absolute error was 0.72 eV (21% of the mean size) in ωB97M-V, 0.85 (25%) in ωB97M(2) and 0.32 (9.4%) in CCSD(T). On the 3 that burn ligands, the mean absolute error was 1.68 eV (2.7% of the mean size) in ωB97M-V, 1.68 (2.7%) in ωB97M(2) and 0.32 (2.1%) in CCSD(T) (on the 1 that gave a value). No scored case had Rh or Ir.", "enthalpy_at_25_°C_eV": {"CCSD(T)": 1.29, "ωB97M-V": 1.12, "ωB97M(2)": 1.94}}}, "doses": [{"dose": "Mo(CO)6", "sum": "Mo(CO)6(g) + 2 Si* → MoSi2(s) + 6 CO(g)", "steps": [{"step": "Mo(CO)6(g) → Mo(CO)6*", "rev-vdW-DF2": [-0.54, 0.0, 3.7, 2.8, 2.3], "r²SCAN+rVV10": [-0.63, 0.0, 3.7, 3.6, 3.0], "optB88-vdW": [-0.64, 0.0, 3.7, 3.7, 3.0], "RPBE": [1.01, 1.01, -12.8, -10.8, -9.3]}, {"step": "Mo(CO)6* → Mo(CO)5* + CO*", "rev-vdW-DF2": [-0.49, 0.68, 5.1, 6.4, 7.3], "r²SCAN+rVV10": [-0.49, 0.76, 4.2, 5.6, 6.6], "optB88-vdW": [-0.44, 0.71, 4.8, 6.1, 7.0], "RPBE": [-0.6, 0.82, 3.6, 5.1, 6.2], "bonds_at_the_saddle": "Mo–C 3.10 Å", "log10_prefactor": 12.4}, {"step": "Mo(CO)5* → Mo(CO)4* + CO*", "rev-vdW-DF2": [-0.43, 0.38, 8.2, 8.8, 9.3], "r²SCAN+rVV10": [-0.39, 0.44, 7.5, 8.3, 8.8], "optB88-vdW": [-0.17, 0.47, 7.2, 8.0, 8.6], "RPBE": [0.12, 0.63, 5.5, 6.6, 7.4], "bonds_at_the_saddle": "Mo–C 2.65 Å", "log10_prefactor": 12.2}, {"step": "Mo(CO)4* → Mo(CO)3* + CO*", "rev-vdW-DF2": [-0.26, 3.1, 4.9, 6.3], "r²SCAN+rVV10": [-0.17, 1.06, 2.2, 4.2, 5.6], "optB88-vdW": [-0.29, 0.94, 3.5, 5.3, 6.5], "RPBE": [-0.5, 0.75, 5.5, 7.0, 8.0], "bonds_at_the_saddle": "Mo–C 2.63 Å", "log10_prefactor": 13.5}, {"step": "Mo(CO)3* → Mo(CO)2* + CO*", "rev-vdW-DF2": [0.52, 0.72, 5.3, 6.6, 7.5], "r²SCAN+rVV10": [0.61, 0.8, 4.5, 5.9, 6.9], "optB88-vdW": [0.5, 0.75, 5.0, 6.3, 7.3], "RPBE": [0.52, 0.84, 4.0, 5.5, 6.6], "bonds_at_the_saddle": "Mo–C 2.31 Å", "log10_prefactor": 12.9}, {"step": "Mo(CO)2* → Mo(CO)* + CO*", "rev-vdW-DF2": [1.2, 1.56, -3.9, -1.0, 1.0], "r²SCAN+rVV10": [1.31, 1.6, -4.3, -1.3, 0.8], "optB88-vdW": [1.2, 1.56, -3.8, -1.0, 1.1], "RPBE": [1.25, 1.51, -3.3, -0.5, 1.4], "bonds_at_the_saddle": "Mo–C 2.86 Å", "log10_prefactor": 12.8}, {"step": "Mo(CO)* → Mo* + CO*", "rev-vdW-DF2": [1.21, 1.21, -0.3, 1.9, 3.4], "r²SCAN+rVV10": [1.37, 1.37, -2.0, 0.7, 2.5], "optB88-vdW": [1.21, 1.21, -0.4, 1.7, 3.2], "RPBE": [1.33, 1.35, -2.2, 0.3, 2.0], "bonds_at_the_saddle": "Mo–C 2.63 Å", "log10_prefactor": 12.6}, {"step": "CO* → CO(g)", "times": "6", "rev-vdW-DF2": [0.76, 0.76, 8.5, 9.8, 10.6], "r²SCAN+rVV10": [0.72, 0.72, 9.0, 10.2, 11.0], "optB88-vdW": [0.73, 0.73, 8.8, 10.0, 10.8], "RPBE": [0.32, 0.32, 13.0, 13.1, 13.1], "log10_prefactor": 16.5}, {"step": "Mo* → Mo(s)", "reaction_energy_eV": {"rev-vdW-DF2": -0.7, "r²SCAN+rVV10": -0.64, "optB88-vdW": -0.71, "RPBE": -0.48}}, {"step": "5/3 Mo(s) + Si* → 1/3 Mo5Si3(s)", "times": "3/5", "reaction_energy_eV": {"rev-vdW-DF2": -1.03, "r²SCAN+rVV10": -1.2, "RPBE": -1.04}}, {"step": "1/7 Mo5Si3(s) + Si* → 5/7 MoSi2(s)", "times": "7/5", "reaction_energy_eV": {"rev-vdW-DF2": -0.59, "r²SCAN+rVV10": -0.69, "optB88-vdW": -0.53, "RPBE": -0.58}}]}, {"dose": "SiH3N(CH3)2", "sum": "2 SiH3N(CH3)2(g) → 2 HN(CH3)2(g) + 2 H2(g) + 2 Si*", "steps": [{"step": "SiH3N(CH3)2(g) → SiH3N(CH3)2*", "times": "2", "rev-vdW-DF2": [-1.28, 0.0, 5.0, 4.9, 4.9], "r²SCAN+rVV10": [-1.38, 0.0, 5.0, 4.9, 4.9], "optB88-vdW": [-1.3, 0.0, 5.0, 4.9, 4.9], "RPBE": [-0.22, 0.0, 1.4, 1.3, 1.2]}, {"step": "SiH3N(CH3)2* → N(CH3)2* + SiH3*", "times": "2", "rev-vdW-DF2": [-0.49, 0.44, 8.1, 8.9, 9.4], "r²SCAN+rVV10": [-0.54, 0.5, 7.5, 8.3, 8.9], "optB88-vdW": [-0.54, 0.47, 7.8, 8.6, 9.1], "RPBE": [-0.9, 0.41, 8.4, 9.1, 9.6], "bonds_at_the_saddle": "N–Si 2.39 Å", "log10_prefactor": 12.8}, {"step": "SiH3* → SiH2* + H*", "times": "2", "rev-vdW-DF2": [-0.35, 0.28, 8.9, 9.3, 9.6], "r²SCAN+rVV10": [-0.47, 0.24, 9.2, 9.6, 9.9], "optB88-vdW": [-0.28, 0.4, 7.5, 8.2, 8.7], "RPBE": [-0.2, 0.49, 6.6, 7.4, 8.0], "bonds_at_the_saddle": "Si–H 1.99 Å", "log10_prefactor": 11.7}, {"step": "SiH2* → SiH* + H*", "times": "2", "rev-vdW-DF2": [-0.22, 0.57, 6.9, 7.9, 8.6], "r²SCAN+rVV10": [-0.29, 0.65, 6.1, 7.3, 8.1], "optB88-vdW": [-0.13, 0.63, 6.4, 7.4, 8.2], "RPBE": [-0.25, 0.64, 6.2, 7.3, 8.1], "bonds_at_the_saddle": "Si–H 2.00 Å", "log10_prefactor": 13.0}, {"step": "SiH* → Si* + H*", "times": "2", "rev-vdW-DF2": [-0.4, 0.44, 8.8, 9.6, 10.1], "r²SCAN+rVV10": [-0.34, 0.53, 7.9, 8.8, 9.5], "optB88-vdW": [-0.42, 0.46, 8.6, 9.4, 10.0], "RPBE": [-0.44, 0.44, 8.8, 9.6, 10.1], "bonds_at_the_saddle": "Si–H 1.57 Å", "log10_prefactor": 13.4}, {"step": "N(CH3)2* + H* → HN(CH3)2*", "times": "2", "rev-vdW-DF2": [0.37, 1.35, -1.5, 1.0, 2.7], "r²SCAN+rVV10": [0.38, 1.47, -2.7, -0.1, 1.8], "optB88-vdW": [0.45, 1.44, -2.4, 0.2, 2.0], "RPBE": [0.46, 1.5, -3.0, -0.3, 1.6], "bonds_at_the_saddle": "N–H 1.53 Å", "log10_prefactor": 12.9}, {"step": "HN(CH3)2* → HN(CH3)2(g)", "times": "2", "rev-vdW-DF2": [1.41, 1.41, 3.0, 5.3, 7.0], "r²SCAN+rVV10": [1.57, 1.57, 1.3, 4.0, 5.8], "optB88-vdW": [1.43, 1.43, 2.8, 5.2, 6.9], "RPBE": [0.68, 0.68, 10.8, 11.8, 12.5], "log10_prefactor": 17.8}, {"step": "2 H* → H2*", "times": "2", "rev-vdW-DF2": [0.98, 1.68, -3.9, -0.9, 1.2], "r²SCAN+rVV10": [1.19, 1.86, -5.8, -2.5, -0.1], "optB88-vdW": [1.0, 1.76, -4.7, -1.6, 0.6], "RPBE": [1.75, -4.6, -1.5, 0.7], "bonds_at_the_saddle": "H–H 0.95 Å", "log10_prefactor": 13.8}, {"step": "H2* → H2(g)", "times": "2", "rev-vdW-DF2": [0.06, 0.06, 11.5, 11.4, 11.4], "r²SCAN+rVV10": [0.06, 0.06, 11.5, 11.5, 11.4], "optB88-vdW": [0.08, 0.08, 11.3, 11.3, 11.2], "RPBE": [-0.02, 0.0, 12.3, 12.1, 12.0], "log10_prefactor": 12.0}]}]}, "competing_reactions": {"fastest_steps_of_each_reactant_and_ligand": {"Mo(CO)6*": [{"step": "Mo(CO)6* → Mo(CO)6(g)", "rev-vdW-DF2": [0.54, 0.54, 13.0, 13.1, 13.1], "r²SCAN+rVV10": [0.63, 0.63, 12.0, 13.1, 13.1], "optB88-vdW": [0.64, 0.64, 11.9, 13.0, 13.1], "RPBE": [-1.01, 0.0, 13.0, 13.1, 13.1], "log10_prefactor": 17.8}, {"step": "Mo(CO)6* → Mo(CO)5* + CO*", "values": "as above"}], "SiH3N(CH3)2*": [{"step": "SiH3N(CH3)2* → N(CH3)2* + SiH3*", "values": "as above"}, {"step": "SiH3N(CH3)2* → SiH2N(CH3)2* + H*", "rev-vdW-DF2": [-0.98, 0.41, 8.1, 8.7, 9.2], "r²SCAN+rVV10": [-1.13, 0.48, 7.4, 8.1, 8.6], "optB88-vdW": [-0.9, 0.47, 7.5, 8.2, 8.7], "RPBE": [-0.94, 0.45, 7.7, 8.4, 8.9], "bonds_at_the_saddle": "Si–H 1.68 Å", "log10_prefactor": 12.3}, {"step": "SiH3N(CH3)2* → SiH3N(CH3)2(g)", "rev-vdW-DF2": [1.28, 1.28, 5.3, 7.4, 8.9], "r²SCAN+rVV10": [1.38, 1.38, 4.2, 6.6, 8.2], "optB88-vdW": [1.3, 1.3, 5.0, 7.2, 8.7], "RPBE": [0.22, 0.22, 13.0, 13.1, 13.1], "log10_prefactor": 18.7}], "CO*": [{"step": "CO* → CO(g)", "values": "as above"}, {"step": "CO* → C* + O*", "rev-vdW-DF2": [-0.61, 0.77, 4.2, 5.6, 6.5], "r²SCAN+rVV10": [-0.75, 0.64, 5.6, 6.7, 7.5], "optB88-vdW": [-0.7, 0.74, 4.6, 5.9, 6.8], "RPBE": [-0.28, 1.02, 1.6, 3.4, 4.6], "bonds_at_the_saddle": "C–O 1.83 Å", "log10_prefactor": 12.4}]}, "the_precursor_alone": {"about": "One dose and purge of the precursor on the clean face at 400 °C, in rev-vdW-DF2's simulation.", "gases_given_off_less_taken_up_per_nm2": {"CO(g)": 0.045, "Mo(CO)6(g)": -0.0076}, "left_on_each_nm2": {}, "one_of_its_routes": "3/7 MoSi2(s) + Mo(CO)6(g) → 2/7 Mo5Si3(s) + 6 CO(g)", "steps": [{"step": "Mo(CO)6(g) → Mo(CO)6*", "values": "as above"}, {"step": "Mo(CO)6* → Mo(CO)5* + CO*", "values": "as above"}, {"step": "Mo(CO)5* → Mo(CO)4* + CO*", "values": "as above"}, {"step": "Mo(CO)4* → Mo(CO)3* + CO*", "values": "as above"}, {"step": "Mo(CO)3* → Mo(CO)2* + CO*", "values": "as above"}, {"step": "Mo(CO)2* → Mo(CO)* + CO*", "values": "as above"}, {"step": "Mo(CO)* → Mo* + CO*", "values": "as above"}, {"step": "CO* → CO(g)", "times": "6", "values": "as above"}, {"step": "Mo* → Mo(s)", "values": "as above"}, {"step": "5/7 MoSi2(s) → 1/7 Mo5Si3(s) + Si*", "times": "2", "reaction_energy_eV": {"rev-vdW-DF2": 0.59, "r²SCAN+rVV10": 0.69, "optB88-vdW": 0.53, "RPBE": 0.58}}, {"step": "1/2 Mo(s) + Si* → 1/2 MoSi2(s)", "times": "2", "reaction_energy_eV": {"rev-vdW-DF2": -0.72, "r²SCAN+rVV10": -0.85, "optB88-vdW": -0.66, "RPBE": -0.72}}]}, "by_thermodynamics": {"about": "Each reactant's most favourable overall reaction by itself or with the film, whatever its rate, among the calculated solids and this network's gases, by rev-vdW-DF2's free energy at 300 °C.", "Mo(CO)6": {"reaction": "8/3 MoSi2(s) + Mo(CO)6(g) → 3 SiO2(s) + 11/3 MoC(s) + 7/3 SiC(s)", "electronic energy, and free energy at 200, 300 and 400 °C with each gas at 1 bar, in eV": {"rev-vdW-DF2": [-16.04, -13.98, -13.54, -13.11], "r²SCAN+rVV10": [-17.69, -15.62, -15.19, -14.76], "optB88-vdW": [-17.06, -15.0, -14.56, -14.13], "RPBE": [-11.24, -9.18, -8.74, -8.31]}, "agreement": "The functionals agree on the sign at 300 °C, where they differ by up to 6.45 eV, or 50% of its mean size."}, "SiH3N(CH3)2": {"reaction": "SiH3N(CH3)2(g) → 1/4 Si3N4(s) + 1/4 SiC(s) + H2(g) + 7/4 CH4(g)", "electronic energy, and free energy at 200, 300 and 400 °C with each gas at 1 bar, in eV": {"rev-vdW-DF2": [-2.97, -3.84, -4.0, -4.16], "r²SCAN+rVV10": [-3.24, -4.11, -4.27, -4.43], "optB88-vdW": [-3.0, -3.87, -4.04, -4.19], "RPBE": [-2.63, -3.5, -3.66, -3.82]}, "agreement": "The functionals agree on the sign at 300 °C, where they differ by up to 0.61 eV, or 15% of its mean size."}}, "decomposition_in_the_gas": {"method": "Single points in Gaussian bases in our DFT code, on PBE0-D3(BJ) structures, for the single steps that a search with the learned potential OrbMol-v2 found likeliest. Saddles have transition-state theory's rates, and bonds that break without one a ceiling, from rejoining at every collision. The rates are for 10 Pa of the vapour in 100 Pa of N2, and are forward ones alone, so less is lost where the products rejoin. Surfaces, chains and routes of several steps aren't counted, and can be far faster. Against 5 measured rates of silanes' and aluminium alkyls' eliminations at high pressure, the rates were off by a mean factor of 18.1 in ωB97M-V, 19.8 in PBE0-D3(BJ) and 86.0 in r²SCAN-D4. As free-energy barriers, in ωB97M-V, 8 differences between them of over 0.2 eV (0.68 on average) were 29% off, and 100% had the right sign. So ωB97M-V missed our pass mark (tenfold, with differences under 50% off and 85% right in sign). No transition metal's rate was checked, nor the slowing at low pressure. These rates aren't in the simulation.", "Mo(CO)6": {"fastest_at_400_°C": "Mo(CO)6 → Mo(CO)5 + CO", "log10 of a ceiling on the calculated channels' forward rate per second at 200, 300 and 400 °C": {"ωB97M-V": [1.6, 4.4, 5.6], "PBE0-D3(BJ)": [0.0, 3.2, 5.1], "r²SCAN-D4": [0.0, 3.2, 5.1], "ωB97M(2)": [0.3, 3.5, 5.2], "CCSD(T)": [1.2, 4.1, 5.5]}}, "SiH3N(CH3)2": {"fastest_at_400_°C": "SiH3N(CH3)2 → SiHN(CH3)2 + H2", "log10 of the calculated channels' forward rate per second at 200, 300 and 400 °C": {"ωB97M-V": [-14.8, -9.8, -6.3], "PBE0-D3(BJ)": [-13.4, -8.7, -5.3], "r²SCAN-D4": [-12.9, -8.3, -4.9], "ωB97M(2)": [-15.8, -10.6, -7.0], "CCSD(T)": [-15.0, -10.0, -6.5]}}}}, "simulated_growth": {"about": "Simulated every 25 °C. Growth is the metal's atoms a nm² in the last cycle, and counts from 0.15. It's unlimited, as in chemical vapour deposition, if it's over 30 or if a dose of the precursor by itself still deposits over a quarter as much after 200 to 1,900 s of it, on the shared steps, which lack any traps or routes that this cycle's add. That deposit may then still be changing, by tenfold or more. What one reactant deposits otherwise is named at about that share, and etching is a net loss of the metal. Such rates assume an endless supply of gas. Self-limited growth needn't be saturated, since the cycle may clear the residues that stop a reactant by itself. A window is where growth is self-limited, the metal's share of the deposit is within 9 at.% of the film's, the precursor doesn't go on depositing with its residues, and no foreign solid is named. One is named only if it's favoured at the end of every dose (in unlimited growth, of the precursor's), among the elements and the incomplete set of compounds, nearly all binary, that were calculated. The face also has to hold over one atom a nm² of each of its foreign elements, even if only in whole ligands, so a solid may be favoured within a window too. Of several, the one that gains most for each of its atoms is named, though another may be more stable. All four functionals put every checked deposition from a halide, a carbonyl or RuO4 too far uphill, by about half of its enthalpy's mean size, so a lack of growth, or etching, may be false even where they agree.", "doubt": "The precursor's carbon has no sink in the model's main runs, so any that stays shuts the face, and limits the growth by assumption. A lack of deposition by the precursor alone, or a window's upper end, is therefore no sign that it's stable. In the other limit, if its carbon can also become graphite with no barrier, which may be too easy, the precursor alone still stops up to 650 °C in rev-vdW-DF2. Other residues, or fragments that don't reach bare C, can still shut the face, so that is no sign of stability either. Near or below the simulated amounts of CHC* and Si*, DFT's layers rebuild the face or react, so their saturation is unsure, and a real face may go on reacting.", "rev-vdW-DF2": {"outcomes": {"50 to 100 °C": "no growth of MoSi2", "125 °C": "no growth of MoSi2, with solid SiC favoured", "150 to 325 °C": "no growth of MoSi2", "350 to 475 °C": "no growth of MoSi2, with solid SiC favoured", "500 to 650 °C": "no growth of MoSi2"}, "°C": [100, 150, 200, 250, 300, 350, 400], "Mo in a cycle": [0, 0, 0, 0, 0, 0, 0], "Si in a cycle": [0, 0, 0, 0, 0.0057, 0, 0], "Mo from the precursor alone, with no sink for its carbon": [0, 0, 0, 0.005, 0.005, 0.0057, 0.0076], "Mo from the precursor alone, if its residues can form solids, and its carbon graphite, with no barrier": [0, 0, 0, 0.005, 0.005, 0.0057, 0.0076], "still_changing_in_the_last_cycle": "325 °C", "C left in broken ligands by its first dose": [0, 0, 0, 0, 0, 0, 0], "at_400_°C_where_the_cycles_give_no_growth": {"left_on_each_nm2": {"Si*": 17, "CHC*": 0.72, "CH*": 0.41}, "most_limiting_step": "Mo(CO)6* → Mo(CO)5* + CO*, in the dose and purge of Mo(CO)6. Its barrier on the bare face is 0.68 eV. Made ten times faster both ways, it raises the growth a few cycles later from 0.0002 to 0.0019, the most of 23 tried that pile up no residue. Over the last 20 of 200 more cycles the mean growth is 0.0018 with that haste, and 0.00024 without."}}, "r²SCAN+rVV10": {"outcomes": {"50 °C": "no growth of MoSi2, with solid SiC favoured", "75 to 125 °C": "no growth of MoSi2", "150 °C": "no growth of MoSi2, with solid SiC favoured", "175 to 400 °C": "no growth of MoSi2", "425 to 575 °C": "no growth of MoSi2, with solid SiC favoured", "600 to 650 °C": "no growth of MoSi2"}, "°C": [100, 150, 200, 250, 300, 350, 400], "Mo in a cycle": [0, 0, 0, 0, 0, 0, 0], "Si in a cycle": [0, 0, 0, 0.005, 0.0063, 0, 0], "Mo from the precursor alone, with no sink for its carbon": [0, 0, 0, 0, 0.0079, 0.0063, 0.0083], "Mo from the precursor alone, if its residues can form solids, and its carbon graphite, with no barrier": [0, 0, 0, 0, 0.0079, 0.0063, 0.0083], "still_changing_in_the_last_cycle": "325 to 350 °C", "C left in broken ligands by its first dose": [0, 0, 0, 0, 0, 0, 0], "at_400_°C_where_the_cycles_give_no_growth": {"left_on_each_nm2": {"Si*": 17, "CH*": 0.83, "H*": 0.077, "CHC*": 0.07}, "most_limiting_step": "The face is still slowly filling with C, of which the doses remove less than they bring."}}, "optB88-vdW": {"outcomes": {"50 to 75 °C": "no growth of MoSi2", "100 to 150 °C": "no growth of MoSi2, with solid Si3N4 favoured", "175 °C": "no growth of MoSi2", "200 to 475 °C": "no growth of MoSi2, with solid SiC favoured", "500 to 650 °C": "no growth of MoSi2"}, "°C": [100, 150, 200, 250, 300, 350, 400], "Mo in a cycle": [0, 0, 0, 0, 0, 0, 0], "Si in a cycle": [0, 0, 0, 0, 0, 0, 0], "Mo from the precursor alone, with no sink for its carbon": [0, 0, 0, 0.016, 0.02, 0.021, 0.025], "Mo from the precursor alone, if its residues can form solids, and its carbon graphite, with no barrier": [0, 0, 0, 0.016, 0.02, 0.021, 0.025], "C left in broken ligands by its first dose": [0, 0, 0, 0, 0, 0, 0], "at_400_°C_where_the_cycles_give_no_growth": {"left_on_each_nm2": {"Si*": 17, "CH*": 0.76, "CHC*": 0.32}, "most_limiting_step": "None was found within a few cycles, but making C2H2* → C2H2(g) ten times faster both ways helps later. Over the last 20 of 200 more cycles the mean growth is 0.0035 with that haste, and 0.0014 without. No other step was followed so long."}}, "RPBE": {"outcomes": {"50 to 650 °C": "no growth of MoSi2"}, "°C": [100, 150, 200, 250, 300, 350, 400], "Mo in a cycle": [0, 0, 0, 0, 0, 0, 0], "Si in a cycle": [0, 0, 0, 0, 0, 0, 0], "Mo from the precursor alone, with no sink for its carbon": [0, 0, 0, 0, 0, 0, 0], "Mo from the precursor alone, if its residues can form solids, and its carbon graphite, with no barrier": [0, 0, 0, 0, 0, 0, 0], "C left in broken ligands by its first dose": [0, 0, 0, 0, 0, 0, 0], "at_400_°C_where_the_cycles_give_no_growth": {"left_on_each_nm2": {"Si*": 5.9}}}, "rev-vdW-DF2, if every adsorbate crowds every other": {"50 to 650 °C": "no growth of MoSi2"}}, "one_simulated_cycle": {"about": "Cycle 100 of rev-vdW-DF2's simulation at 400 °C, on each nm². Only the largest amounts are given.", "doses": [{"dose": "Mo(CO)6", "gases_given_off_less_taken_up": {}, "left_after_its_purge": {"Si*": 17, "CHC*": 0.72, "CH*": 0.41}, "change_in_solids": {}}, {"dose": "SiH3N(CH3)2", "gases_given_off_less_taken_up": {}, "left_after_its_purge": {"Si*": 17, "CHC*": 0.72, "CH*": 0.41}, "change_in_solids": {}}]}, "simulated_window_up_to_400_°C": {"rev-vdW-DF2": "none", "r²SCAN+rVV10": "none", "optB88-vdW": "none", "RPBE": "none", "agreement": "No functional has one.", "rev-vdW-DF2, if every adsorbate crowds every other": "none"}}